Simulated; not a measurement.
{"formula": "CuAl(SO4)2Cl·14H2O", "space_group": "P-1", "property": "a calculation that gave no result", "of": {"calculation": "magnetocrystalline anisotropy", "settings": {"functional": "r2SCAN", "self-consistent": false}}, "method": {"name": "magnetocrystalline anisotropy, for the crystal as relaxed in r²SCAN+U+rVV10 (U = 3 eV on Cu)", "program": "dft"}, "notes": ["The remaining notes are on the crystal's structure and ground state.", "In our tests on ten oxides and oxychlorides of divalent Cu, the gap in r²SCAN with a U missed measured ones by 0.4 eV on average, and was from 1.0 too narrow to 0.4 too wide.", "r²SCAN+U+rVV10 can choose the wrong magnetic order, or give one to a crystal that really has none."], "caution": "The crystal's structure or ground state is in some doubt; see the notes after the results.", "structure": {"cell": {"a": 6.181, "b": 6.256, "c": 13.044, "alpha": 82.85, "beta": 87.73, "gamma": 85.51}, "sites": [["Cu", "1a", 0, 0, 0], ["Al", "1f", 0.5, 0, 0.5], ["H", "2i", 0.004, 0.3882, 0.9016], ["H", "2i", 0.0386, 0.791, 0.8135], ["H", "2i", 0.0817, 1.0369, 0.7829], ["H", "2i", 0.126, 0.1928, 0.4699], ["H", "2i", 0.2101, 0.3518, 0.9723], ["H", "2i", 0.1718, 0.1911, 0.5901], ["H", "2i", 0.2738, 0.7019, 0.5937], ["H", "2i", 0.3561, 0.9944, 0.1061], ["H", "2i", 0.3509, 0.7861, 0.3666], ["H", "2i", 0.3638, 0.7855, 0.0432], ["H", "2i", 0.3821, 0.2768, 0.1809], ["H", "2i", 0.3882, 0.8593, 0.8216], ["H", "2i", 0.421, 0.0147, 0.3067], ["H", "2i", 0.4686, 0.3761, 0.3982], ["S", "2i", 0.0706, 0.5118, 0.3062], ["Cl", "1e", 0.5, 0.5, 0], ["O", "2i", 0.0206, 0.6654, 0.6228], ["O", "2i", 0.0759, 0.2896, 0.6968], ["O", "2i", 0.0694, 0.2984, 0.9615], ["O", "2i", 0.098, 0.4441, 0.201], ["O", "2i", 0.1182, 0.9093, 0.8321], ["O", "2i", 0.2167, 0.1228, 0.5273], ["O", "2i", 0.2864, 0.5513, 0.3434], ["O", "2i", 0.2893, 0.9264, 0.052], ["O", "2i", 0.4, 0.9293, 0.3761], ["O", "2i", 0.4229, 0.7324, 0.5681], ["O", "2i", 0.4539, 0.1323, 0.1943]], "relaxed_in": "r²SCAN+U+rVV10 (U = 3 eV on Cu)", "starting_structure": "a measured one from the Crystallography Open Database"}, "ground_state": {"method": "r²SCAN+U+rVV10", "program": "dft", "energy_above_hull_meV_per_atom": 1, "magnetic_order": "ferromagnetic", "kind_of_order_is_decided_in_this_method": false}, "notes_on_the_results": {"notes": ["The anisotropy is not settled, since second variation couldn't be solved, and self-consistent runs alone aren't made for an order of so low a symmetry. The finest k-mesh has 24 points, with a smearing of 0.05 eV.", "The remaining notes are on the crystal's structure and ground state.", "The magnetic order is undecided, since the lowest states are too close to rank with confidence.", "The gap depends on the order: in r²SCAN+U+rVV10 and on the same k-points, another state, with opposed spins and no net moment, has a gap that is 0.06 eV wider."]}, "run_times": {"this_calculation": ["r²SCAN single point with force-theorem magnetic anisotropy, stopped by an error (55 atoms, 24 k-points, spin-polarised): 90 s on 16 vCPUs (AMD EPYC).", "r²SCAN single point (55 atoms, 24 k-points, spin-polarised): 34 s on 16 vCPUs (AMD EPYC).", "pymatgen, Ewald sums of magnetic dipoles: 1 s on 4 vCPUs (AMD EPYC).", "Together these used 33 vCPU-minutes."]}}